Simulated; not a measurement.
{"formula": "Rb2CaNiCl6", "space_group": "R-3m", "property": "electric field gradients and quadrupole couplings", "method": {"name": "r²SCAN+U+rVV10 (U = 2.4 eV on Ni)", "program": "our DFT code", "known_error": "In our tests on 74 crystals, none a known magnet or with a U, 83 quadrupole couplings lay typically 10% from the measured ones, but small ones can be far off, and in four salts with nearly degenerate d orbitals Fe's Mössbauer splittings were mostly 1.6 to 3 times too large."}, "notes": ["The gradients are for atoms at rest. Vzz is the tensor's principal value of largest size. A coupling is the size of eQVzz/h, for the isotope's tabulated quadrupole moment Q (Stone, IAEA, INDC(NDS)-0833, 2021). A site's number counts its element's sites in the structure's order.", "The gradients are those of the magnetic state, whose order, uneven filling of the orbitals or slight distortion can give a site a gradient or an asymmetry that the structure's symmetry forbids. Where it makes a site's atoms differ, the largest is given. An NQR line leaves out the hyperfine field of that order, which would split it.", "The remaining notes are on the crystal's structure and ground state.", "In our tests on five chlorides and bromides, the gap in r²SCAN with a U was up to 1.5 eV too narrow.", "r²SCAN+U+rVV10 can choose the wrong magnetic order, or give one to a crystal that really has none."], "caution": "Some of these results are doubtful; see the notes after them.", "structure": {"cell": {"a": 7.132, "c": 36.415}, "sites": [["Rb", "6c", 0, 0, 0.1289], ["Rb", "6c", 0, 0, 0.2925], ["Ca", "6c", 0, 0, 0.413], ["Ni", "3a", 0, 0, 0], ["Ni", "3b", 0, 0, 0.5], ["Cl", "18h", 0.1575, 0.8425, 0.0383], ["Cl", "18h", 0.1622, 0.8378, 0.4617]], "relaxed_in": "r²SCAN+U+rVV10 (U = 2.4 eV on Ni)", "starting_structure": "a calculated one from the Alexandria database"}, "values": {"sites": {"Rb1": {"Vzz_1e21_V_per_m2": 0.72, "asymmetry": 0.0, "isotope": "87Rb", "quadrupole_coupling_size_MHz": 2.34, "highest_NQR_line_MHz": 1.17}, "Rb2": {"Vzz_1e21_V_per_m2": 1.15, "asymmetry": 0.0, "isotope": "87Rb", "quadrupole_coupling_size_MHz": 3.71, "highest_NQR_line_MHz": 1.86}, "Ca": {"Vzz_1e21_V_per_m2": -0.81, "asymmetry": 0.01, "isotope": "43Ca", "quadrupole_coupling_size_MHz": 0.802, "highest_NQR_line_MHz": 0.172}, "Ni1": {"Vzz_1e21_V_per_m2": 0.01, "asymmetry": 0.15, "isotope": "61Ni", "quadrupole_coupling_size_MHz": 0.04, "highest_NQR_line_MHz": 0.02}, "Ni2": {"Vzz_1e21_V_per_m2": -0.118, "asymmetry": 0.15, "isotope": "61Ni", "quadrupole_coupling_size_MHz": 0.461, "highest_NQR_line_MHz": 0.231}, "Cl1": {"Vzz_1e21_V_per_m2": 8.49, "asymmetry": 0.07, "Vzz_axis": "along its bonds to Ca and Ni", "isotope": "35Cl", "quadrupole_coupling_size_MHz": 16.8, "highest_NQR_line_MHz": 8.39}, "Cl2": {"Vzz_1e21_V_per_m2": 7.21, "asymmetry": 0.42, "Vzz_axis": "towards a neighbouring Ni", "isotope": "35Cl", "quadrupole_coupling_size_MHz": 14.2, "highest_NQR_line_MHz": 7.33}}}, "ground_state": {"method": "r²SCAN+U+rVV10", "program": "our DFT code", "energy_above_hull_meV_per_atom": 33, "magnetic_order": "antiferromagnetic"}, "notes_on_the_results": {"notes": ["By Löwdin's projections, Cl1's p orbital along the axis of Vzz holds 1.79 electrons, and the two across it 1.93 each on average; Cl2's p orbital along the axis of Vzz holds 1.81 electrons, and the two across it 1.91 each on average. These counts move charge from anions to cations, so they compare only between sites with like neighbours, and to about 0.03 electron. In our tests an imbalance of under 0.2 electron followed the gradient poorly.", "The gradient at Ni1 and Ni2 is less sure than the known error says. In our repeats of gradients over 0.3 × 10²¹ V/m² that passed our other checks, our DFT code's and VASP's sizes differed by over a quarter at 17 of 48 sites of Ni and 12 of 44 of Ir, against 4% of all others.", "The remaining notes are on the crystal's structure and ground state.", "The spins lie 7.1 Å or more apart and hardly couple, so they would be paramagnetic at all but the lowest temperatures."]}, "run_times": {"this_property": ["Our DFT code, r²SCAN+U+rVV10 single point with electric field gradients (40 atoms, 50 k-points, spin-polarised): 2.6 min on 16 vCPUs (Intel Xeon).", "Our DFT code, r²SCAN+U+rVV10 single point (40 atoms, 50 k-points, spin-polarised): 3.5 min on 16 vCPUs (Intel Xeon).", "Together these used 97 vCPU-minutes."]}}